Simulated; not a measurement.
{"material": "amorphous SiO₂/largely crystalline HfO₂ with an oxide layer of 50% Sn and 50% Sr", "family": "dipole layers between amorphous silica and largely crystalline hafnia", "design": {"dopant": "Sr", "codopant": "Sn", "share": 50}, "added_cations_1e14_per_cm2": {"Sn": 3.63, "Sr": 3.63}, "method": "Learned potentials made this structure. NEP89 quenched the two films, and PET-MAD relaxed them, and then, with every mass set to 25 u, melted the middle of the stack at 5000 K, held it at 3200 K for 4.5 ps, cooled it to 1400 K in 9 ps and then to 100 K, and relaxed it. r²SCAN at 500 eV (PAW, Γ point, dipole correction) then relaxed it for up to 12 steps, towards 0.12 eV/Å. Atoms tagged 0 stayed where the potentials put them, and those tagged 2 moved as one body. The undoped stacks' and crystalline oxides' values were calculated beforehand in the DFT code, with the same PAW files. A threshold shift is the vacuum step of a blank, which is the same stack with a layer of HfO₂, less this stack's.", "check_against_measurements": "This method missed its check: for six elements, differences between mean shifts were 0.32 V off, where 0.25 was allowed and predicting no change gives 0.44. That supports a large change's direction, and not its size. The other quantities are unchecked. No measured shift was compared for Sn. Measured with Sr alone, in other stacks: the most negative of five caps of unknown dose (Kirsch et al., Applied Physics Letters, 2008), whose shifts were 0.25 to 0.6 V in size (Sivasubramani et al., VLSI Symposium 2007).", "limits": "There is no silicon channel, gate metal or fixed charge, and the layer was put at the interface by hand. The potentials have no explicit long-range electrostatics. PET-MAD's energies favour large dipoles more than r²SCAN's do, so it probably exaggerates differences between layers. The slab's free faces can set its gap. The melt's height is fixed by an assumed volume for each oxide, which the added thickness mostly repeats.", "note": "This is one small glass. Its step scatters from glass to glass by 0.6 to 1.2 V, depending on the layer, so only the mean of many is a prediction. A state's shares are as the DFT code divides it among the atoms, and another division would give other shares.", "zero_of_the_shifts": "The blank only adds HfO₂ to HfO₂, which should shift nothing, yet its vacuum step lies 0.26 ± 0.05 V from that of the stack with no layer, for an unknown cause. So the zero of these shifts is unsure by about that much, and those from the blank were mostly more negative than the measured ones.", "threshold_shift_of_all_cells_V": {"mean": -0.624, "standard_error": 0.077, "cells": 123, "mean_from_the_stack_with_no_layer": -0.378}, "r2SCAN": {"vacuum_step_hafnia_less_silica_eV": -0.564, "slab_gap_eV": 2.921, "highest_filled_state_shares": {"O": 0.95, "Si": 0.0, "Hf": 0.05, "Sn": 0.0, "Sr": 0.0}, "lowest_empty_state_shares": {"O": 0.59, "Si": 0.04, "Hf": 0.03, "Sn": 0.32, "Sr": 0.02}, "threshold_shift_V": -0.452, "largest_force_left_eV_per_angstrom": 0.08, "dopants": {"Sn": {"effective_coordination_number": 4.78, "oxygen_bond_angstrom": 2.022, "share_of_its_oxygens_on_Si": 0.35, "share_of_its_oxygens_on_Hf": 0.53}, "Sr": {"effective_coordination_number": 5.73, "oxygen_bond_angstrom": 2.547, "share_of_its_oxygens_on_Si": 0.32, "share_of_its_oxygens_on_Hf": 0.58}}, "Si_O_Si_bridges": 44, "oxygens_on_one_Si": 8, "O_O_bonds": 0}, "structure_from_the_learned_potentials": {"cell_angstrom": [10.5, 10.5, 29.0], "elements": "O Si O O O Si Si Si Si O O Si O O O O Si O O O O O O Si O Si O O O O O Si O O O O Si O O Si O O Si O Si Si O O O Si Si Si Si O Si Si O Si O O O Si Si O O O O O O O O O O Hf O O O Hf Hf Hf O O O Hf O O O O Hf Hf Hf Hf O Hf Hf O O O O O Hf Hf O O O Hf Hf Hf O O O O O O O Hf O O O O O O O Hf O O Hf Hf Hf O O Hf O O O O Hf O O O O O O Hf Sn O O Sr O O O O O Sn O O Sn O Sn O O Sr Sr Sr", "tags": "10011101111111000001100011010111011110101011100001010001110100000111000122221112212121111111212211222121222122221112111221121212211122112211221211111111111111111111", "positions_angstrom": [[5.197, 10.002, 14.003], [4.524, 10.298, 5.723], [1.972, 4.996, 6.269], [3.212, 10.323, 9.821], [1.788, 3.074, 9.467], [4.641, 3.202, 12.166], [3.104, 3.962, 6.84], [0.757, 2.447, 10.51], [5.868, 0.587, 13.051], [1.105, 8.744, 9.787], [7.671, 8.298, 10.791], [10.468, 9.878, 12.77], [4.268, 3.485, 10.605], [5.953, 3.963, 12.771], [4.598, 0.019, 7.361], [3.506, 0.895, 5.06], [0.924, 6.164, 6.734], [7.426, 4.479, 6.116], [9.435, 8.549, 8.433], [1.384, 2.848, 11.991], [6.78, 10.382, 11.888], [1.912, 10.171, 6.665], [0.801, 6.593, 8.304], [9.848, 1.529, 6.068], [8.078, 6.507, 12.654], [8.813, 7.502, 11.637], [3.828, 8.836, 5.499], [7.55, 2.076, 11.051], [4.62, 3.964, 6.172], [3.429, 3.889, 13.072], [5.469, 6.94, 11.333], [0.033, 7.662, 9.246], [3.237, 8.404, 8.018], [8.747, 3.514, 12.921], [6.851, 6.561, 9.085], [2.326, 5.108, 10.955], [1.707, 10.082, 10.426], [7.57, 10.186, 7.317], [9.816, 3.135, 10.515], [2.565, 8.672, 6.543], [9.757, 8.449, 12.58], [9.697, 3.078, 6.474], [8.435, 3.389, 11.344], [6.895, 1.471, 13.987], [6.288, 7.697, 10.142], [2.15, 1.126, 5.943], [9.974, 0.565, 7.381], [9.91, 5.659, 6.351], [6.497, 2.114, 6.704], [2.977, 4.114, 9.805], [7.138, 0.727, 6.133], [8.071, 0.549, 11.156], [8.919, 4.444, 6.822], [8.658, 4.427, 8.441], [4.135, 9.626, 8.646], [7.276, 4.991, 9.133], [5.413, 8.872, 9.394], [1.978, 4.389, 12.39], [6.092, 4.233, 8.319], [1.467, 9.911, 12.051], [2.488, 2.455, 6.839], [8.942, 10.105, 8.199], [6.124, 3.7, 6.775], [1.508, 7.546, 6.06], [8.492, 1.073, 5.288], [5.081, 4.636, 16.363], [8.546, 0.139, 9.675], [9.823, 6.892, 10.495], [3.309, 4.565, 8.305], [6.03, 0.002, 5.187], [0.724, 1.404, 5.21], [0.791, 0.885, 10.129], [3.566, 2.778, 22.122], [5.317, 3.894, 22.403], [0.07, 5.305, 21.921], [5.31, 5.265, 23.872], [1.363, 6.336, 18.962], [7.125, 0.265, 19.817], [7.279, 5.23, 19.848], [7.069, 1.312, 23.513], [7.067, 0.055, 21.931], [5.383, 1.419, 19.258], [1.816, 0.015, 23.885], [5.433, 3.04, 17.831], [7.064, 8.029, 22.114], [5.349, 9.411, 20.279], [1.801, 4.128, 20.348], [1.844, 9.157, 16.458], [1.992, 8.206, 18.386], [3.574, 0.222, 19.788], [0.051, 4.945, 19.698], [2.349, 2.479, 17.407], [3.555, 5.305, 21.922], [9.096, 2.321, 17.311], [8.82, 3.893, 22.406], [8.813, 5.268, 23.873], [10.424, 8.777, 18.012], [5.33, 4.412, 20.135], [8.822, 0.016, 23.883], [5.317, 0.016, 23.886], [5.314, 9.146, 22.413], [3.392, 5.226, 19.766], [3.564, 0.054, 21.929], [6.699, 6.904, 18.844], [0.069, 2.778, 22.124], [3.56, 6.556, 23.507], [1.817, 3.896, 22.41], [8.638, 8.084, 18.611], [0.068, 0.056, 21.925], [0.063, 8.03, 22.117], [5.32, 2.458, 23.933], [1.809, 7.709, 23.936], [8.79, 4.005, 20.328], [7.016, 9.484, 18.189], [3.513, 3.928, 18.28], [3.568, 1.309, 23.513], [8.858, 0.396, 16.439], [9.071, 6.425, 19.629], [2.105, 9.216, 20.105], [1.82, 2.458, 23.94], [5.315, 7.706, 23.935], [5.537, 7.713, 16.536], [2.409, 6.562, 16.043], [7.062, 6.559, 23.502], [2.098, 3.674, 15.708], [7.06, 5.304, 21.917], [5.278, 8.309, 18.494], [8.815, 9.146, 22.409], [0.069, 1.307, 23.513], [7.1, 5.297, 14.764], [7.071, 4.477, 17.991], [6.714, 6.067, 16.643], [7.071, 2.779, 22.119], [8.81, 7.708, 23.934], [8.502, 6.96, 16.801], [0.608, 1.538, 16.709], [1.813, 9.146, 22.41], [3.562, 8.029, 22.123], [2.294, 1.475, 19.118], [9.191, 3.45, 15.568], [1.814, 5.266, 23.883], [8.818, 2.459, 23.94], [8.55, 9.299, 20.251], [0.063, 6.56, 23.507], [7.463, 3.305, 14.541], [10.418, 3.808, 18.039], [7.558, 4.603, 10.688], [0.39, 2.448, 14.217], [4.13, 1.863, 16.816], [3.799, 7.03, 18.991], [1.135, 5.05, 13.529], [9.416, 0.471, 12.13], [0.262, 10.318, 14.291], [3.456, 5.085, 15.29], [3.744, 9.546, 18.098], [4.768, 1.624, 12.407], [6.177, 5.995, 12.96], [6.963, 2.445, 16.486], [0.146, 10.085, 16.36], [8.211, 1.634, 18.95], [4.504, 6.326, 14.012], [3.564, 8.454, 14.907], [6.46, 0.077, 16.04], [0.11, 5.588, 15.904]]}, "structure_after_r2SCAN": {"cell_angstrom": [10.5, 10.5, 29.0], "elements": "O Si O O O Si Si Si Si O O Si O O O O Si O O O O O O Si O Si O O O O O Si O O O O Si O O Si O O Si O Si Si O O O Si Si Si Si O Si Si O Si O O O Si Si O O O O O O O O O O Hf O O O Hf Hf Hf O O O Hf O O O O Hf Hf Hf Hf O Hf Hf O O O O O Hf Hf O O O Hf Hf Hf O O O O O O O Hf O O O O O O O Hf O O Hf Hf Hf O O Hf O O O O Hf O O O O O O Hf Sn O O Sr O O O O O Sn O O Sn O Sn O O Sr Sr Sr", "tags": "10011101111111000001100011010111011110101011100001010001110100000111000122221112212121111111212211222121222122221112111221121212211122112211221211111111111111111111", "positions_angstrom": [[5.173, 10.021, 13.933], [4.524, 10.298, 5.723], [1.972, 4.996, 6.269], [3.206, 10.327, 9.81], [1.697, 3.154, 9.412], [4.576, 3.208, 12.132], [3.104, 3.962, 6.84], [0.706, 2.478, 10.463], [5.832, 0.609, 12.982], [1.1, 8.764, 9.77], [7.675, 8.315, 10.729], [10.422, 9.932, 12.72], [4.196, 3.463, 10.57], [5.895, 3.977, 12.706], [4.598, 0.019, 7.361], [3.506, 0.895, 5.06], [0.924, 6.164, 6.734], [7.426, 4.479, 6.116], [9.435, 8.549, 8.433], [1.332, 2.898, 11.932], [6.732, 10.397, 11.812], [1.912, 10.171, 6.665], [0.801, 6.593, 8.304], [9.848, 1.529, 6.068], [8.04, 6.546, 12.611], [8.798, 7.524, 11.602], [3.828, 8.836, 5.499], [7.482, 2.101, 10.977], [4.62, 3.964, 6.172], [3.368, 3.895, 13.032], [5.468, 6.942, 11.264], [0.037, 7.668, 9.244], [3.237, 8.404, 8.018], [8.699, 3.517, 12.863], [6.855, 6.581, 9.022], [2.31, 5.157, 10.922], [1.693, 10.11, 10.4], [7.57, 10.186, 7.317], [9.751, 3.122, 10.459], [2.565, 8.672, 6.543], [9.724, 8.497, 12.528], [9.697, 3.078, 6.474], [8.382, 3.398, 11.294], [6.859, 1.5, 13.896], [6.295, 7.708, 10.092], [2.15, 1.126, 5.943], [9.974, 0.565, 7.381], [9.91, 5.659, 6.351], [6.497, 2.114, 6.704], [2.926, 4.134, 9.789], [7.138, 0.727, 6.133], [8.025, 0.584, 11.112], [8.919, 4.444, 6.822], [8.658, 4.427, 8.441], [4.135, 9.626, 8.646], [7.272, 5.015, 9.109], [5.418, 8.887, 9.369], [1.939, 4.432, 12.347], [6.092, 4.233, 8.319], [1.43, 9.959, 12.018], [2.488, 2.455, 6.839], [8.942, 10.105, 8.199], [6.124, 3.7, 6.775], [1.508, 7.546, 6.06], [8.492, 1.073, 5.288], [5.058, 4.729, 16.308], [8.545, 0.162, 9.654], [9.826, 6.894, 10.486], [3.309, 4.565, 8.305], [6.03, 0.002, 5.187], [0.724, 1.404, 5.21], [0.793, 0.917, 10.078], [3.541, 2.832, 21.978], [5.291, 3.948, 22.259], [0.044, 5.358, 21.777], [5.284, 5.319, 23.728], [1.348, 6.387, 18.817], [7.084, 0.303, 19.69], [7.274, 5.285, 19.714], [7.044, 1.365, 23.369], [7.042, 0.108, 21.787], [5.338, 1.457, 19.134], [1.79, 0.069, 23.741], [5.402, 3.131, 17.782], [7.038, 8.082, 21.97], [5.327, 9.451, 20.137], [1.772, 4.184, 20.208], [1.829, 9.297, 16.346], [1.998, 8.253, 18.219], [3.554, 0.261, 19.652], [0.032, 5.016, 19.577], [2.344, 2.518, 17.294], [3.529, 5.359, 21.778], [9.046, 2.408, 17.234], [8.795, 3.947, 22.262], [8.788, 5.322, 23.729], [10.404, 8.794, 17.858], [5.305, 4.446, 19.945], [8.796, 0.069, 23.739], [5.292, 0.07, 23.742], [5.289, 9.2, 22.269], [3.348, 5.29, 19.632], [3.538, 0.108, 21.785], [6.677, 6.944, 18.689], [0.044, 2.832, 21.98], [3.535, 6.61, 23.363], [1.792, 3.949, 22.266], [8.609, 8.146, 18.482], [0.043, 0.11, 21.781], [0.037, 8.084, 21.973], [5.295, 2.512, 23.788], [1.784, 7.762, 23.792], [8.775, 4.064, 20.188], [6.995, 9.528, 18.057], [3.466, 3.989, 18.153], [3.543, 1.363, 23.369], [8.813, 0.486, 16.366], [9.038, 6.491, 19.504], [2.086, 9.254, 19.939], [1.794, 2.512, 23.796], [5.289, 7.76, 23.791], [5.524, 7.769, 16.392], [2.386, 6.661, 15.982], [7.036, 6.612, 23.358], [2.065, 3.766, 15.633], [7.034, 5.358, 21.773], [5.256, 8.353, 18.344], [8.789, 9.2, 22.265], [0.043, 1.361, 23.369], [7.057, 5.316, 14.668], [7.108, 4.518, 17.86], [6.706, 6.129, 16.54], [7.045, 2.833, 21.975], [8.785, 7.762, 23.79], [8.489, 7.016, 16.663], [0.574, 1.607, 16.623], [1.787, 9.2, 22.266], [3.537, 8.083, 21.979], [2.292, 1.542, 19.009], [9.149, 3.51, 15.482], [1.788, 5.32, 23.739], [8.793, 2.513, 23.796], [8.534, 9.359, 20.105], [0.037, 6.614, 23.362], [7.42, 3.328, 14.477], [10.388, 3.881, 17.915], [7.529, 4.64, 10.664], [0.363, 2.505, 14.173], [4.132, 1.946, 16.695], [3.781, 7.078, 18.831], [1.073, 5.114, 13.452], [9.369, 0.522, 12.082], [0.203, 10.376, 14.232], [3.431, 5.174, 15.262], [3.748, 9.61, 17.943], [4.706, 1.629, 12.364], [6.141, 6.0, 12.901], [6.905, 2.52, 16.374], [0.096, 10.163, 16.284], [8.111, 1.723, 18.84], [4.445, 6.349, 13.907], [3.505, 8.513, 14.762], [6.336, 0.183, 15.997], [0.077, 5.65, 15.841]]}, "run_times": ["melt and quench of 2 cells with the learned potential PET-MAD, 64 runs (164 atoms): 2,154 to 6,388 s each on 4 vCPUs (AMD EPYC, Intel Xeon).", "r²SCAN relaxation, 127 runs (164 atoms): 113 to 1,072 s each on 16 vCPUs (AMD EPYC, Intel Xeon).", "HSE06 single point, 3 runs (164 atoms): 432 to 1,224 s each on 16 vCPUs (AMD EPYC, Intel Xeon)."]}